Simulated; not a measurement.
{"formula": "Pt2Bi", "space_group": "C2/m", "property": "electric field gradients and quadrupole couplings", "method": {"name": "r²SCAN", "program": "dft", "known_error": "These runs use's own PAW data, which differ from the ground state's."}, "notes": ["Spin–orbit coupling is left out, which can move the gradients at and beside Pt and Bi. In our tests it moved some heavy elements' by next to nothing, and Bi's in Bi₂Se₃ by over half."], "caution": "Some of these results are doubtful; see the notes after them.", "structure": {"cell": {"a": 8.314, "b": 4.164, "c": 7.547, "beta": 105.67}, "sites": [["Pt", "4i", 0.0838, 0, 0.1941], ["Pt", "4i", 0.3645, 0, 0.0639], ["Bi", "4i", 0.1972, 0, 0.6718]], "relaxed_in": "r²SCAN", "starting_structure": "a calculated one from the Alexandria database"}, "values": {"sites": {"Pt1": {"Vzz_1e21_V_per_m2": 3.47, "asymmetry": 0.81}, "Pt2": {"Vzz_1e21_V_per_m2": 10.7, "asymmetry": 0.59}, "Bi": {"Vzz_1e21_V_per_m2": 23.7, "asymmetry": 0.34, "Vzz_axis": "at 72° to its shortest bond (to Pt)", "isotope": "209Bi", "quadrupole_coupling_size_MHz": 241, "highest_NQR_line_MHz": 39.8}}}, "ground_state": {"method": "r²SCAN", "program": "dft", "energy_above_hull_meV_per_atom": 60, "magnetic_order": "none"}, "notes_on_the_results": {"notes": ["The gradients are for atoms at rest. Vzz is the tensor's principal value of largest size. A coupling is the size of eQVzz/h, for the isotope's tabulated quadrupole moment Q (Stone, IAEA, INDC(NDS)-0833, 2021, and for Bi arXiv:2503.19488). A site's number counts its element's sites in the structure's order.", "By Löwdin's projections in the DFT code, Bi's p orbital along the axis of Vzz holds 0.97 electrons, and the two across it 1.03 each on average. These counts move charge from anions to cations, so they compare only between sites with like neighbours, and to about 0.03 electron. In our tests an imbalance of under 0.2 electron followed the gradient poorly.", "The gradient at Pt1 and Pt2 is what is left of large parts that cancel.", "At Pt1 and Pt2, a coarser mesh of k-points may change the gradient by up to a quarter, or by 0.04 × 10²¹ V/m² where it is small.", "We haven't compared a gradient at Pt1 and Pt2 with measurement, so the known error doesn't cover it.", "Where the asymmetry is near 1, Vzz's sign and axis say little."]}, "run_times": {"this_property": ["r²SCAN single point with electric field gradients (6 atoms, 3,456 k-points): 60 s on 16 vCPUs (Intel Xeon).", "r²SCAN single point with electric field gradients on a coarser k-mesh as a check (6 atoms, 1,512 k-points): 64 s on 4 vCPUs (Intel Xeon).", "r²SCAN single point (6 atoms, 768 k-points): 33 s on 4 vCPUs (AMD EPYC).", "Together these used 22 vCPU-minutes."]}}